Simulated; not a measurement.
{"material": "amorphous Ga₈₃Si₉In₈ oxide", "family": "amorphous oxide semiconductors", "design": {"base": "Ga", "second": "In", "second_percent": 8, "third": "Si", "third_percent": 9, "fourth": null, "fourth_percent": 0}, "nominal_atomic_percent": {"Ga": 32.61, "In": 3.14, "O": 60.71, "Si": 3.54}, "method": "One cell of this glass, which learned potentials quenched from the melt and DFT then relaxed. One cell's values scatter about the glass's. Springs kept the hot anions from pairing. So fast a quench leaves more disorder than a real glass has, and the composition may really crystallise or unmix. VASP then calculated the cells in r²SCAN+rVV10 at one k-point, without spin. A cell counts as relaxed if no force is over 0.15 eV/Å. A learned potential proposes how the ions follow a strain or a field, and directions in which it slides are pinned. That can leave one cell's modulus a fifth too high. The moduli are Voigt's averages, an upper bound. Neighbours are counted within 1.32 times the cation's usual distance to its three nearest anions, and their means are over the cations. The mean bond length averages each kind of bond's median. The formation energy is from the elements' crystals and molecules, whose runs had their own cutoff and k-meshes, with no correction. The electrons' responses are plain r²SCAN's. The spectrum is of independent electrons on a finer mesh, with the empty bands raised by HSE06's shift. Tauc's line is fitted where α is 30,000 to 200,000 per cm, and no gap is given where it ends well below the cells' lowest transitions. The index is at 633 nm, from ε∞ in a finite field, with that spectrum's dispersion.", "check_against_measurements": {"summary": "Against measurements on dense films and bulk glasses of oxides and oxynitrides, this method's mean error, and its root-mean-square error in a change, were: density 1% low and 5% (45 cases); Young's modulus 18% low and 21% (29 cases); index 1% high and 3% (34 cases); dielectric constant κ 3% low and 37% (76 cases); Tauc gap 13% low and 23% (31 cases, and 1 with no value). Over amorphous materials of all sorts, they were 1% high and 2% for 50 bond lengths, and 1% high and 13% for 53 coordination numbers. No formation energy or thermal conductivity was compared.", "properties": {"density": {"bar": "met", "least_change_taken_as_resolved": "12%"}, "Young's modulus": {"bar": "missed, with an error in a change of 21% (23% among films), against a bar of 11% and 64% for predicting no change", "least_change_taken_as_resolved": "26%"}, "refractive index": {"bar": "missed, with an error in a change of 4.1% among films, against a bar of 3.5% and 19% for predicting no change", "least_change_taken_as_resolved": "7%"}, "dielectric constant κ": {"bar": "missed, with an error in a change of 37% (45% among films), against a bar of 15% and 90% for predicting no change", "least_change_taken_as_resolved": "57%"}, "mean bond length": {"bar": "missed, with an error in a change of 2.7% among films, against a bar of 2% and 22% for predicting no change", "least_change_taken_as_resolved": "4%"}, "mean coordination number": {"bar": "missed, with an error in a change of 13% (15% among films), against a bar of 10% and 69% for predicting no change", "least_change_taken_as_resolved": "17%"}}}, "atoms_in_the_cell": {"Ga": 32, "In": 4, "O": 60, "Si": 3}, "density_g_per_cm3": 4.967, "youngs_modulus_gpa": 103.65, "mean_coordination": 4.538, "mean_bond_length_angstrom": 1.895, "formation_energy_ev_per_atom": -2.038, "static_dielectric_constant": 10.19, "refractive_index": 1.853, "bulk_modulus_gpa": 96.293, "shear_modulus_gpa": 39.244, "electronic_dielectric_constant": 3.332, "hse06_gap_between_levels_at_gamma_ev": 3.345, "failures": [], "structure_from_the_learned_potential": {"cubic_cell_side_angstrom": 10.784, "positions_angstrom": {"Ga": [[7.554, 1.458, 9.705], [0.798, 7.41, 2.701], [7.15, 8.776, 9.509], [0.414, 10.483, 2.418], [3.108, 6.318, 4.932], [3.017, 8.962, 0.805], [8.97, 8.428, 7.02], [1.23, 8.803, 8.444], [1.218, 3.65, 9.505], [9.838, 3.719, 4.663], [0.921, 8.535, 5.493], [2.491, 0.464, 4.492], [8.753, 3.723, 7.805], [3.964, 8.921, 6.282], [8.383, 10.528, 0.964], [5.148, 0.166, 2.202], [4.873, 6.305, 0.045], [8.756, 4.276, 0.053], [1.526, 0.586, 10.069], [9.797, 0.69, 8.229], [2.732, 1.733, 1.422], [8.651, 8.678, 3.872], [5.131, 5.012, 3.117], [2.44, 3.378, 4.232], [0.782, 4.262, 1.713], [3.169, 6.201, 8.032], [7.36, 5.914, 5.647], [1.579, 6.613, 10.573], [7.514, 7.452, 1.123], [5.963, 2.92, 0.884], [5.255, 8.173, 3.15], [9.016, 5.701, 2.858]], "In": [[5.886, 4.276, 8.648], [6.734, 3.138, 4.869], [9.602, 0.47, 5.15], [4.651, 0.652, 9.507]], "O": [[5.019, 6.531, 2.149], [10.65, 3.002, 8.5], [2.417, 9.733, 5.547], [9.089, 10.242, 7.061], [9.757, 7.365, 2.875], [1.498, 7.164, 4.383], [5.84, 5.223, 4.818], [5.334, 4.529, 0.126], [0.144, 8.107, 7.099], [1.534, 8.964, 2.041], [3.389, 0.721, 2.911], [0.765, 0.715, 3.916], [3.191, 2.033, 5.343], [2.623, 5.606, 6.468], [0.875, 3.324, 5.136], [9.406, 10.189, 2.445], [8.364, 4.955, 4.367], [6.504, 10.503, 9.453], [10.04, 4.143, 6.531], [7.168, 7.942, 2.892], [6.211, 7.538, 10.629], [7.865, 7.759, 8.243], [2.077, 3.168, 2.377], [7.774, 10.139, 4.763], [7.265, 4.397, 6.782], [3.579, 0.951, 7.778], [3.28, 7.287, 0.078], [1.105, 0.75, 1.077], [4.519, 1.544, 0.855], [3.029, 10.263, 10.279], [7.828, 2.778, 0.503], [10.679, 4.106, 0.127], [2.032, 3.076, 7.451], [5.569, 9.715, 6.44], [4.775, 6.047, 8.826], [8.075, 4.685, 9.209], [0.674, 10.599, 8.702], [5.388, 10.004, 3.876], [5.922, 2.343, 9.594], [8.345, 8.82, 0.23], [8.713, 2.291, 4.621], [9.111, 0.549, 10.171], [5.835, 3.366, 2.765], [2.928, 8.16, 7.71], [10.765, 1.431, 6.635], [1.25, 6.058, 1.522], [6.025, 1.32, 5.362], [3.348, 4.894, 3.803], [4.32, 7.698, 4.813], [4.639, 3.41, 7.182], [4.575, 9.213, 1.699], [0.796, 8.117, 10.047], [10.32, 4.4, 2.982], [1.941, 5.348, 9.301], [2.247, 2.32, 10.266], [8.3, 7.491, 5.508], [6.811, 0.525, 1.503], [10.311, 9.279, 4.628], [8.319, 1.931, 8.053], [8.243, 5.704, 1.208]], "Si": [[6.24, 10.538, 5.183], [0.487, 2.978, 6.837], [3.476, 2.357, 7.009]]}}, "structure_relaxed_by_dft": {"cubic_cell_side_angstrom": 10.768, "positions_angstrom": {"Ga": [[7.545, 1.454, 9.679], [0.795, 7.402, 2.707], [7.146, 8.755, 9.486], [0.415, 10.469, 2.415], [3.105, 6.291, 4.923], [3.001, 8.947, 0.786], [8.971, 8.417, 7.014], [1.241, 8.809, 8.438], [1.227, 3.642, 9.478], [9.816, 3.725, 4.664], [0.919, 8.513, 5.497], [2.479, 0.456, 4.485], [8.757, 3.729, 7.806], [3.967, 8.911, 6.276], [8.385, 10.525, 0.951], [5.141, 0.168, 2.21], [4.864, 6.289, 0.052], [8.74, 4.266, 0.071], [1.52, 0.589, 10.039], [9.793, 0.715, 8.199], [2.734, 1.728, 1.402], [8.638, 8.673, 3.859], [5.129, 4.999, 3.105], [2.443, 3.354, 4.198], [0.774, 4.255, 1.705], [3.164, 6.196, 8.023], [7.332, 5.93, 5.654], [1.55, 6.613, 10.558], [7.5, 7.447, 1.121], [5.963, 2.895, 0.907], [5.234, 8.167, 3.146], [8.98, 5.697, 2.862]], "In": [[5.883, 4.26, 8.633], [6.693, 3.14, 4.925], [9.581, 0.48, 5.123], [4.648, 0.655, 9.486]], "O": [[5.014, 6.525, 2.134], [10.637, 2.965, 8.483], [2.41, 9.716, 5.551], [9.07, 10.233, 7.049], [9.732, 7.361, 2.851], [1.481, 7.125, 4.392], [5.805, 5.237, 4.824], [5.316, 4.505, 0.157], [0.145, 8.075, 7.111], [1.55, 8.957, 2.062], [3.385, 0.738, 2.911], [0.753, 0.74, 3.905], [3.184, 2.022, 5.333], [2.624, 5.567, 6.461], [0.883, 3.337, 5.119], [9.385, 10.183, 2.451], [8.344, 4.964, 4.385], [6.503, 10.491, 9.437], [10.047, 4.161, 6.532], [7.146, 7.94, 2.89], [6.191, 7.543, 10.608], [7.859, 7.712, 8.225], [2.069, 3.159, 2.352], [7.761, 10.14, 4.744], [7.254, 4.401, 6.785], [3.586, 0.931, 7.747], [3.267, 7.266, 0.067], [1.106, 0.741, 1.063], [4.524, 1.531, 0.846], [3.026, 10.243, 10.23], [7.825, 2.751, 0.51], [10.664, 4.109, 0.107], [2.046, 3.072, 7.446], [5.598, 9.658, 6.459], [4.774, 6.018, 8.82], [8.058, 4.685, 9.211], [0.687, 10.601, 8.65], [5.361, 9.999, 3.9], [5.907, 2.343, 9.566], [8.357, 8.807, 0.219], [8.672, 2.301, 4.637], [9.13, 0.558, 10.145], [5.836, 3.339, 2.795], [2.933, 8.145, 7.714], [10.755, 1.437, 6.594], [1.251, 6.048, 1.527], [6.006, 1.313, 5.425], [3.341, 4.882, 3.769], [4.303, 7.69, 4.804], [4.664, 3.393, 7.143], [4.557, 9.207, 1.695], [0.81, 8.163, 10.069], [10.273, 4.375, 2.957], [1.916, 5.356, 9.273], [2.27, 2.318, 10.243], [8.285, 7.502, 5.497], [6.81, 0.521, 1.515], [10.304, 9.269, 4.62], [8.298, 1.937, 8.023], [8.205, 5.691, 1.207]], "Si": [[6.234, 10.519, 5.206], [0.506, 2.98, 6.81], [3.485, 2.345, 6.984]]}}, "run_times": ["melt and quench on the learned potential PET-MAD-S 1.6 (with VASP's single points, to correct its pressure), 6 runs (99 to 102 atoms): 2,092 to 3,325 s each on 16 vCPUs (AMD EPYC, Intel Xeon).", "r²SCAN+rVV10 relaxation in VASP, 6 runs (99 to 102 atoms): 817 to 3,334 s each on 16 vCPUs (AMD EPYC, Intel Xeon).", "r²SCAN response to a field in VASP, 4 runs (99 to 102 atoms): 1,050 to 2,041 s each on 16 vCPUs (AMD EPYC, Intel Xeon).", "r²SCAN+rVV10 force constants in VASP, 4 runs (99 to 102 atoms): 1,388 to 1,708 s each on 16 vCPUs (AMD EPYC, Intel Xeon).", "r²SCAN+rVV10 elastic constants in VASP, 6 runs (99 to 102 atoms): 1,992 to 3,617 s each on 16 vCPUs (AMD EPYC, Intel Xeon).", "HSE06 levels in VASP, 4 runs (99 to 102 atoms): 247 to 384 s each on 16 vCPUs (AMD EPYC, Intel Xeon).", "r²SCAN optical spectrum in VASP, 4 runs (99 to 102 atoms): 1,294 to 1,955 s each on 16 vCPUs (AMD EPYC, Intel Xeon)."]}